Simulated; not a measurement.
{"formula": "Sn4As3", "space_group": "R-3m", "property": "the optical frequencies, with the atoms that move in each", "method": {"name": "lattice dynamics at Γ, starting from the crystal as relaxed in rev-vdW-DF2", "program": "VASP 6.6.1", "run_in": "rev-vdW-DF2", "as_run": ["VASP calculated the vibrations at Γ from displacements in rev-vdW-DF2, for the relaxed crystal."], "in_general": "The harmonic frequencies at the zone centre of the primitive cell are calculated in the ground state's own method and magnetic order, for a metal or an insulator. They leave out the longitudinal shift, anharmonicity and the rest of the zone, so they can't show that a crystal is stable. Against 15 or more crystals' measurements, r²SCAN's and HSE06's highest frequency was typically 2 or 3% off, more if soft. Our DFT code gives the force constants, or VASP the forces on displaced atoms, from which our own scripts take them. The scripts impose the crystal's symmetry and the acoustic sum rule, and find the modes."}, "notes": ["VASP calculated the vibrations at Γ from displacements in rev-vdW-DF2, for the relaxed crystal."], "values": {"lowest_optical_vibration_at_Γ_in_cm⁻¹": 47, "highest_vibration_at_Γ_without_the_longitudinal_shift_in_cm⁻¹": 164}, "structure": {"cell": {"a": 4.128, "c": 36.455}, "sites": [["Sn", "6c", 0, 0, 0.1355], ["Sn", "6c", 0, 0, 0.289], ["As", "3a", 0, 0, 0], ["As", "6c", 0, 0, 0.4296]], "relaxed_in": "rev-vdW-DF2", "starting_structure": "a calculated one from the Materials Project"}, "notes_on_the_results": {"notes": ["Optical vibrations at Γ in cm⁻¹, each with the element that has the largest share of its kinetic energy: 47 (×2, 79% Sn), 53 (×2, 73% Sn), 71 (72% Sn), 79 (64% Sn), 82 (×2, 93% Sn), 111 (×2, 76% As), 111 (74% As), 128 (83% Sn), 137 (×2, 66% As), 150 (×2, 72% As), 154 (53% Sn), 164 (66% As).", "Each element's frequency in cm⁻¹, if one of its atoms moved in every primitive cell, all in step, with the other atoms held, as a root mean square over sites and directions: Sn 90 and As 117. The root mean square of all the frequencies at Γ, with the three acoustic ones as zero, is 103 cm⁻¹."]}, "run_times": {"this_calculation": ["VASP, rev-vdW-DF2 forces in one displaced cell for Γ phonons, 7 runs (7 atoms, 675 k-points): 3.8 to 8.8 min each on 16 vCPUs, summing to 41 min."]}}